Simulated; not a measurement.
{"formula": "AgMnO4", "space_group": "P2_1/c", "property": "point defect", "of": {"defect": "interstitial Ag"}, "method": {"name": "DD-RSH-CAM supercell at one k-point, with the atoms held where r²SCAN left them after a search in PBEsol, and corrected for its size", "program": "VASP 6.6.1, with our DFT code for the band gap and the permittivities, and pydefect 0.10.1 for the correction"}, "notes": ["Charges from +3 to −1 were calculated, in a supercell of 96 atoms whose images lie 11.1 Å apart. There, at one mean-value k-point, away from Γ, VASP relaxed eleven defect structures with PBEsol, and then, with r²SCAN, the best at each charge that the defect held. A relaxation stops, often at its first step in the second functional, once it is predicted to gain under 4 meV more in the first or 8 meV in the second, and that gain is counted. One that runs out of steps may have up to 50 meV left. The size correction (after Kumagai and Oba) uses a static permittivity of 9.5 to 12.7 by axis.", "Only its likeliest places were calculated, so a lower one may have been missed.", "The remaining notes are on the crystal's structure and ground state.", "r²SCAN puts Cu's and Ag's filled d levels too high, so such a compound's gap is typically 0.8 to 1.5 eV too narrow, and can close."], "caution": "Some of these results are doubtful; see the notes after them.", "values": {"stable_charges": null, "transition_levels": null}, "structure": {"cell": {"a": 5.568, "b": 8.269, "c": 8.687, "beta": 126.11}, "sites": [["Ag", "4e", 0.0986, 0.0395, 0.343], ["Mn", "4e", 0.3915, 0.6884, 0.6532], ["O", "4e", 0.1973, 0.646, 0.0892], ["O", "4e", 0.23, 0.5612, 0.4826], ["O", "4e", 0.2818, 0.2264, 0.788], ["O", "4e", 0.4212, 0.6152, 0.8369]], "relaxed_in": "r²SCAN", "starting_structure": "a measured one from the Crystallography Open Database"}, "ground_state": {"method": "r²SCAN", "program": "our DFT code", "energy_above_hull_meV_per_atom": 75, "magnetic_order": "none"}, "notes_on_the_results": {"notes": ["VASP then ran DD-RSH-CAM on two of the defect's structures and on the perfect cell, with the atoms held. Those are the states that were stable in r²SCAN or might become so, with any other spin that lay lowest in PBEsol but that neither of the two could hold, and the hybrid hasn't tested any other charge. The valence-band top is the perfect cell's highest level, moved by r²SCAN's step from its k-point to the true top, and the gap of 1.9 eV is DD-RSH-CAM's by our DFT code. DD-RSH-CAM's share of exact exchange falls from 100% at short range to 12% at long range, which is the inverse of the crystal's electronic permittivity, and is half way between at 0.4 Å. Where a band edge is made of d levels whose shell isn't full, DD-RSH-CAM's gap can be far too wide: by 1 to 3 eV in the monoxides from MnO to NiO (Liu et al., 2020, J. Phys.: Condens. Matter 32, 015502). In our tests it is 0.7 eV too wide in TiO₂, whose shell is empty, and in LiCoO₂, whose cobalt has no moment, it is 6.5 eV where HSE06 gives 4.2.", "Its levels in DD-RSH-CAM aren't settled, since not every run finished soundly.", "Counting from the valence-band top, the study from r²SCAN's energies, in HSE06's gap of 1.4 eV, has (+1/0) at 1.26 eV. That puts (+1/0) 0.18 eV below HSE06's conduction-band bottom.", "These further numbers aren't settled. DD-RSH-CAM has only a state at a charge of +1, and so no level.", "Another form of this crystal is 5 meV per atom lower, so this one may be unstable to a distortion that this supercell can't hold."], "on_the_method": {"known_error": "This sort of defect wasn't checked systematically, but donors' levels deeper than 0.1 eV were 0.4 eV from measured ones on average, and anion vacancies' 0.2 eV."}}, "run_times": {"this_property": ["Our DFT code, r²SCAN DFPT permittivity and Born charges with their ground state (24 atoms, 120 k-points, further k-points of its own for the field's response): 2.5 min on 16 vCPUs (Intel Xeon).", "Our DFT code, RPA@r²SCAN dielectric matrix at one q-point with its ground state (24 atoms, 2 k-points, 1,348 empty bands, 150 eV screening cutoff): 55 s on 16 vCPUs (Intel Xeon).", "Our DFT code, DD-RSH-CAM single point (24 atoms, 54 k-points): 4.6 min on 16 vCPUs (AMD EPYC).", "Our DFT code, DD-RSH-CAM's screened stand-in single point with band energies (24 atoms, 54 k-points, bands at 2 k-points): 7.9 min on 16 vCPUs (Intel Xeon).", "Our DFT code, r²SCAN single point (24 atoms, 36 k-points): 14 s on 4 vCPUs (Intel Xeon 6975P-C).", "Our DFT code, HSE06 single point with band energies (24 atoms, 54 k-points, bands at 2 k-points): 3.3 min on 16 vCPUs (AMD EPYC).", "Our DFT code, r²SCAN single point with band energies (24 atoms, 60 k-points, bands at 4 k-points): 20 s on 16 vCPUs (Intel Xeon).", "Our DFT code, r²SCAN DFPT Γ-point phonons, permittivity and Born charges with their ground state (24 atoms, 120 k-points, further k-points of its own for the field's response): 10 min on 16 vCPUs (Intel Xeon).", "pydefect, finite-size charge corrections, 15 runs: 2 to 5 s each on 4 vCPUs, summing to 39 s.", "Its runs, timed or not, include those on the perfect crystal, and the semilocal search for the defect's structures."]}}